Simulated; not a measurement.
{"formula": "KLiHg2Br6", "space_group": "R-3", "property": "band gap", "method": {"name": "HSE06, without phonons or spin–orbit coupling, but for the values that name the coupling", "program": "dft", "known_error": "In our tests on 150 semiconductors to which it gave 1 to 4 eV, HSE06 missed the measured gap by 0.3 eV on average, and was up to about 1 eV too narrow in ionic ones."}, "notes": ["The change that spin–orbit coupling makes to the gap is from HSE06 made self-consistent with it.", "In our tests on 16 gaps under 4 eV, HSE06 with the coupling was 0.2 eV narrower than measured on average, and it can be 1 eV narrower in an ionic crystal."], "values": {"band_gap_eV": 3.49, "gap_type": "direct", "valence_top_at": "Γ", "conduction_bottom_at": "Γ", "least_direct_gap_eV": 3.49, "band_gap_with_spin_orbit_eV": 3.36, "least_direct_gap_with_spin_orbit_eV": 3.36}, "structure": {"cell": {"a": 7.362, "c": 20.054}, "sites": [["K", "3a", 0, 0, 0], ["Li", "3b", 0, 0, 0.5], ["Hg", "6c", 0, 0, 0.2427], ["Br", "18f", 0.0061, 0.3013, 0.4214]], "relaxed_in": "r²SCAN+rVV10", "starting_structure": "a calculated one from the Alexandria database"}, "ground_state": {"method": "r²SCAN+rVV10", "program": "dft", "energy_above_hull_meV_per_atom": 59, "band_gap_eV": 2.71, "band_gap_with_spin_orbit_eV": 2.62, "magnetic_order": "none"}, "run_times": {"this_property": ["HSE06 single point with band energies (10 atoms, 3×3×3 k-mesh, bands at 3 k-points): 21 s on 16 vCPUs (Intel Xeon).", "HSE06 single point (10 atoms, 16 k-points): 7 s on 16 vCPUs (Intel Xeon).", "HSE06+SOC single point (10 atoms, 16 k-points): 49 s on 16 vCPUs (Intel Xeon).", "Together these used 21 vCPU-minutes."]}}